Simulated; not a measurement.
{"formula": "Ca4LaO(BO3)3", "space_group": "Cm", "property": "relaxed structure and ground state", "method": {"name": "revPBE+D3", "program": "dft", "in_general": "The crystal is relaxed with density functional theory in a plane-wave PAW code, using revPBE+D3, with spin. That is revPBE, a GGA functional, with the D3(BJ) correction for dispersion forces. DFT starts from a learned potential's guess (PET-MAD or PET-OMat) where that lies near the starting structure, and from the starting structure too where the guess goes far. A few collinear magnetic orders are tried wherever a moment survives, and the relaxation keeps the starting symmetry unless such an order lowers it. All this is at 0 K, for perfectly ordered crystals, without zero-point energy, spin–orbit coupling or a Hubbard U."}, "structure": {"cell": {"a": 8.15, "b": 16.102, "c": 3.626, "beta": 101.29}, "sites": [["Ca", "4b", 0, 0.1142, 0], ["Ca", "4b", 0.128, 0.318, 0.3355], ["La", "2a", 0.3539, 0, 0.6638], ["B", "2a", 0.7403, 0, 0.3761], ["B", "4b", 0.3131, 0.1957, 0.7577], ["O", "2a", 0.1738, 0, 0.0813], ["O", "2a", 0.5666, 0, 0.275], ["O", "4b", 0.1588, 0.1694, 0.5583], ["O", "4b", 0.324, 0.2703, 0.95], ["O", "4b", 0.3254, 0.425, 0.4259], ["O", "4b", 0.4558, 0.1477, 0.7605]], "relaxed_in": "revPBE+D3", "starting_structure": "a measured one from the Crystallography Open Database", "before_relaxation": {"space_group": "Cm", "cell": {"a": 8.183, "b": 16.11, "c": 3.623, "beta": 101.36}, "sites": [["Ca", "4b", 0, 0.1138, 0], ["Ca", "4b", 0.124, 0.32, 0.3307], ["La", "2a", 0.3505, 0, 0.6651], ["B", "2a", 0.7419, 0, 0.3761], ["B", "4b", 0.3127, 0.1954, 0.7531], ["O", "2a", 0.1752, 0, 0.0811], ["O", "2a", 0.5707, 0, 0.2791], ["O", "4b", 0.1591, 0.1699, 0.5582], ["O", "4b", 0.3238, 0.2703, 0.9421], ["O", "4b", 0.3274, 0.4256, 0.4252], ["O", "4b", 0.454, 0.1478, 0.7587]]}}, "values": {"volume_Å3_per_atom": 12.96, "density_g_per_cm3": 3.5, "formation_energy_eV_per_atom": -2.985, "band_gap_eV": 4.62, "least_direct_gap_eV": 4.62, "magnetic_order": "none"}, "measured": ["Measured at an unlisted temperature: a = 8.183 Å, b = 16.110 Å, c = 3.623 Å and β = 101.36° (Zhurnal Neorganicheskoi Khimii 48, 5, 2003; COD 1510887). The relaxed volume is 0.3% smaller. In the measured cell, the relaxed fractional coordinates put every atom within 0.05 Å of its measured place."], "notes_on_the_results": {"notes": ["Relaxed Ca₄LaO(BO₃)₃: space group Cm, 18 atoms in the primitive cell, 12.96 Å³ per atom, 3.50 g/cm³", "Neighbours: Ca1 has 6 O at 2.30 to 2.42 Å [CaO₆ octahedron, angles 80 to 100°]. Ca2 has 8 O (6 at 2.34 to 2.59 and 2 at 2.96 to 2.97 Å). La has 6 O at 2.31 to 2.53 Å [LaO₆ octahedron, angles 74 to 105°; 2 more O at 3.14 Å]. B1 and B2 have 3 O at 1.38 to 1.39 Å. O1 has 2 Ca at 2.30 Å and 2 La at 2.31 and 2.32 Å. O2 has 1 B at 1.39 Å and 2 La at 2.44 and 2.53 Å. O3 and O5 have 1 B at 1.39 Å and 3 Ca at 2.34 to 2.52 Å. O4 has 1 B at 1.38 Å and 4 Ca (3 at 2.33 to 2.59 and 1 at 2.96 Å). O6 has 1 B at 1.39 Å, 2 Ca at 2.34 Å and 1 La at 2.52 Å. The shortest Ca–B distance is 2.76 Å, Ca–Ca 3.58 Å, La–La 3.63 Å and Ca–La 3.82 Å.", "Formation energy: −2.985 eV per atom, from fcc Ca (space group Fm-3m), double hcp La (space group P6_3/mmc), α-rhombohedral B (space group R-3m) and O₂ molecules.", "Magnetism: no moments survive from a start with parallel spins.", "Band gap (revPBE+D3): 4.62 eV, direct, at Γ."]}, "run_times": {"this_calculation": ["revPBE+D3 single point, 2 runs (18 atoms): 28 s (48 k-points, spin-polarised) and 36 s (180 k-points) on 4 vCPUs (Intel Xeon).", "revPBE+D3 relaxation (18 atoms, 48 k-points, 6 steps): 28 s on 4 vCPUs (Intel Xeon).", "revPBE+D3 single point with band energies (18 atoms, 48 k-points, bands at 94 k-points): 15 s on 16 vCPUs (AMD EPYC).", "revPBE+D3 single point with band energies (18 atoms, 48 k-points, bands at 5 k-points): 15 s on 4 vCPUs (Intel Xeon).", "s-dftd3, D3 dispersion energies at several volumes (18 atoms): 1 s on 4 vCPUs (AMD EPYC).", "Together these used 11 vCPU-minutes."]}}